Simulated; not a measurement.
{"material": "amorphous As₄₄Si₂₀Se₃₆", "nominal_atomic_percent": {"As": 44.0, "Se": 36.0, "Si": 20.0}, "how_its_cells_were_made": "A learned potential (a NEP) cooled 6 melts of about 100 atoms (starting temperature 1200 K) at 0.7 K/ps, under 0.3 GPa, and another, PET-MAD, annealed them. VASP, in r²SCAN+rVV10 without spin, then relaxed each glass's atoms and volume at 0 K. The melts were cooled under a load, which was chosen to bring six trial glasses near their measured densities. So fast a quench leaves more disorder than a real glass has, and the composition may really crystallise or unmix.", "cell": "Number 3 of 6. One cell's values scatter about the glass's.", "atoms_in_the_cell": {"As": 44, "Se": 36, "Si": 20}, "structure": {"method": "A learned potential's quench, last relaxed in r²SCAN+rVV10 by our DFT code.", "cubic_cell_side_angstrom": 14.237, "positions_angstrom": {"As": [[3.82, 2.2, 4.13], [10.23, 6.88, 11.29], [10.02, 5.89, 0.53], [6.3, 3.61, 11.21], [12.96, 6.87, 6.41], [13.28, 4.88, 0.96], [9.61, 11.07, 6.09], [3.71, 4.18, 2.6], [3.13, 12.35, 2.9], [4.55, 7.01, 11.65], [2.1, 7.53, 10.94], [8.61, 12.63, 8.57], [2.11, 3.15, 0.99], [3.63, 9.91, 13.35], [2.41, 4.32, 11.09], [13.15, 11.71, 1.74], [7.3, 5.45, 12.53], [14.14, 13.88, 1.08], [3.72, 6.35, 13.91], [13.86, 12.31, 4.07], [2.43, 11.45, 0.68], [8.1, 12.74, 10.95], [3.0, 0.48, 13.09], [10.96, 1.22, 10.11], [8.64, 9.44, 7.76], [4.54, 5.02, 10.17], [11.13, 4.0, 1.84], [1.42, 9.22, 12.63], [10.87, 9.07, 8.95], [7.77, 7.25, 10.91], [1.35, 14.01, 3.1], [1.47, 10.67, 3.92], [5.35, 0.98, 2.58], [1.36, 6.85, 13.22], [11.74, 6.56, 4.17], [0.74, 9.99, 1.61], [1.2, 12.99, 13.49], [10.45, 5.44, 9.26], [3.24, 0.97, 1.27], [9.73, 4.8, 12.56], [11.97, 8.98, 3.77], [3.99, 12.93, 7.08], [8.99, 7.44, 6.22], [13.27, 9.3, 5.87]], "Se": [[7.55, 11.63, 0.34], [8.11, 9.35, 3.18], [2.03, 12.07, 10.35], [13.53, 3.6, 8.19], [1.3, 7.05, 3.01], [10.9, 13.29, 13.48], [12.53, 12.36, 8.28], [8.14, 2.21, 8.36], [13.2, 0.55, 10.72], [10.28, 12.53, 2.87], [5.15, 0.14, 8.65], [13.81, 7.28, 9.38], [2.04, 2.1, 10.29], [9.12, 3.7, 5.1], [0.2, 3.92, 4.34], [11.07, 0.79, 6.4], [11.68, 2.18, 0.39], [8.93, 0.2, 2.4], [2.46, 9.74, 7.39], [4.28, 8.68, 4.17], [13.24, 4.21, 11.61], [6.47, 5.99, 3.84], [5.21, 10.58, 10.0], [5.6, 7.72, 7.27], [6.99, 2.78, 2.2], [9.66, 10.94, 11.27], [5.66, 11.41, 6.21], [8.36, 1.46, 13.1], [12.2, 6.87, 0.14], [10.5, 9.67, 0.33], [4.93, 13.36, 12.55], [5.22, 2.8, 13.21], [5.45, 2.94, 5.74], [3.04, 5.62, 6.03], [7.11, 8.7, 12.79], [7.57, 0.1, 5.55]], "Si": [[4.46, 9.45, 6.3], [9.92, 0.77, 0.38], [9.13, 10.82, 1.78], [2.08, 5.15, 4.01], [10.92, 7.16, 7.6], [9.01, 1.74, 6.27], [13.65, 5.73, 3.1], [9.79, 9.14, 4.76], [7.25, 0.16, 7.82], [6.96, 3.78, 4.29], [8.73, 10.2, 13.21], [11.61, 10.48, 7.22], [12.81, 5.3, 9.62], [9.69, 0.07, 11.8], [4.88, 6.77, 5.31], [14.02, 2.6, 10.18], [3.89, 11.54, 11.62], [10.73, 13.81, 8.36], [3.33, 4.09, 13.32], [3.45, 11.31, 8.73]]}}, "density": {"method": "The volume that VASP's r²SCAN+rVV10 gave after the learned potential's quench.", "known_error": "It was about 4% under the measured density in 32 chalcogenide glasses and films.", "g_per_cm3": 3.86}, "thermal_conductivity": {"method": "Calculated by the harmonic theory of Allen and Feldman, in r²SCAN+rVV10 without spin, by our plane-wave PAW DFT code. That relaxed the cell's atoms again at its volume, to 0.003 eV/Å, and found its force constants by perturbation theory, at 300 eV and Γ. They were interpolated to 4×4×4 wavevectors, with the long-ranged forces of the Born charges. A mode's diffusivity sums its couplings to the others by the heat flux, and we gave that sum's delta function a Gaussian's standard deviation of 0.51 meV, which is four spacings of the lower half of the modes. The modes have Bose–Einstein statistics, and the structure is frozen at every temperature. Anharmonicity, the long free paths of sound waves, any electrons' heat and a film's interfaces are left out.", "known_error": "It usually reads low, and it failed its check on changes. For about 35 chalcogenide glasses and films at room temperature, it gave a median of about 0.75 of the measured value, and 0.6 to 1.15 for eight in ten. Most bulk selenides read about 0.7, as did Ge₂Sb₂Te₅, the best-measured film, while one laboratory's films and two Te-rich glasses mostly read high. It followed the changes among bulk Ge–Ga–Se glasses, but among like tellurides it did worse than assuming none. Other temperatures are unchecked, and many such glasses soften or crystallise below 600 K.", "at_300_k_w_per_m_k": 0.142, "along_x_y_and_z_at_300_k_w_per_m_k": [0.123, 0.157, 0.145], "by_temperature_w_per_m_k": {"100 K": 0.125, "150 K": 0.134, "200 K": 0.138, "250 K": 0.14, "300 K": 0.142, "400 K": 0.143, "500 K": 0.144, "600 K": 0.145}}, "dielectric_response": {"method": "Perturbation theory in r²SCAN+rVV10 by our DFT code, on one shifted k-point, with the ions' part from the harmonic modes at Γ. One soft mode can dominate that part in a cell.", "known_error": "These weren't checked against measurements, and defect levels in a quenched cell's gap can inflate them. In 99 chalcogenide cells the electronic constant was a median 6% above that of a method in VASP, and the static one 9%.", "electronic_dielectric_constant": 7.49, "static_dielectric_constant": 11.3, "mean_born_charges_e": {"As": 0.09, "Se": -1.27, "Si": 2.09}}, "run_times": ["r²SCAN+rVV10 relaxation, perturbation theory with a field and Allen–Feldman sums in our DFT code (100 atoms): 936 s on 16 vCPUs (AMD EPYC)."]}